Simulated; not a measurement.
{"formula": "C10H20Cl2CuN4O10", "space_group": "P-1", "property": "magnetic ground state among collinear orders", "method": {"name": "r²SCAN+rVV10", "program": "dft", "known_error": "On insulators without a U in our tests, it told rightly whether a magnet has a net moment or is an antiferromagnet in 124 of 135, missed measured ordered moments by 0.4 μB on average, and gave an order to 9 of 22 that really have none. Its competing phases and elements may have used any of our builds. Put on one zero, their energies agreed within 0.13 meV per atom in nine of ten, but about one magnetic run in fifty ended in another state."}, "notes": ["The moments are spins alone, and a site's is that within a sphere whose radius is about 0.4 of its atom's shortest bond.", "A label such as N1 counts that element's sites, in the structure's order.", "r²SCAN binds monovalent Cu in oxides too weakly against divalent Cu and the metal, by about 0.1 eV for each Cu atom in our test against measurement. So it makes Cu₂O unstable against CuO and Cu, though the real one is stable.", "Without a U, the gap in r²SCAN+rVV10 of a compound with moments on an open d shell can be several times too narrow."], "caution": "Some of these results are doubtful; see the notes after them.", "structure": {"cell": {"a": 6.734, "b": 8.092, "c": 8.85, "alpha": 102.72, "beta": 110.32, "gamma": 97.95}, "sites": [["N", "2i", 0.0452, 0.2134, 0.934], ["N", "2i", 0.0984, 0.6702, 0.2915], ["H", "2i", 0.1125, 0.294, 0.4356], ["H", "2i", 0.1721, 0.8027, 0.8453], ["H", "2i", 0.1966, 0.1244, 0.4126], ["H", "2i", 0.228, 0.5878, 0.5026], ["H", "2i", 0.2776, 1.0011, 0.8632], ["H", "2i", 0.2653, 0.8175, 0.5426], ["H", "2i", 0.3053, 0.1678, 0.686], ["H", "2i", 0.3546, 0.6115, 1.0135], ["H", "2i", 0.4258, 0.7086, 0.4508], ["H", "2i", 0.5074, 0.0932, 0.7585], ["Cu", "1a", 0, 0, 0], ["C", "2i", 0.0633, 0.4837, 0.7875], ["C", "2i", 0.108, 0.804, 0.2198], ["C", "2i", 0.206, 0.3578, 0.0101], ["C", "2i", 0.2239, 0.4955, 0.9468], ["C", "2i", 0.2664, 0.6977, 0.4581], ["O", "2i", 0.0604, 0.6023, 0.7176], ["O", "2i", 0.1748, 0.214, 0.4949], ["O", "2i", 0.218, 0.9244, 0.9194], ["O", "2i", 0.2561, 0.9397, 0.2945], ["O", "2i", 0.3887, 0.1323, 0.7836], ["Cl", "2i", 0.3956, 0.3607, 0.2013]], "relaxed_in": "r²SCAN+rVV10", "starting_structure": "a measured one from the Crystallography Open Database"}, "values": {"magnetic_order": "ferromagnetic", "kind_of_order_is_decided_in_this_method": false, "net_moment_μB_per_formula_unit": 1.0, "magnetisation_T": 0.027, "site_moments_μB": {"N1": 0.05, "Cu": 0.68, "O3": 0.04}, "list_of_orders": [{"order": "spins opposed in all of the Cu–Cu pairs at 6.73 Å, all at 8.09 Å and none at 8.85 Å", "energy_meV_per_magnetic_atom": -0.2}, {"order": "spins opposed in all of the Cu–Cu pairs at 6.73 Å, all at 8.09 Å and all at 8.85 Å", "energy_meV_per_magnetic_atom": -0.1}, {"order": "spins opposed in none of the Cu–Cu pairs at 6.73 Å, all at 8.09 Å and all at 8.85 Å", "energy_meV_per_magnetic_atom": -0.1}, {"order": "spins opposed in all of the Cu–Cu pairs at 6.73 Å, none at 8.09 Å and none at 8.85 Å", "energy_meV_per_magnetic_atom": -0.1}, {"order": "parallel spins", "energy_meV_per_magnetic_atom": 0}]}, "ground_state": {"method": "r²SCAN+rVV10", "program": "dft", "energy_above_hull_meV_per_atom": 168}, "notes_on_the_results": {"notes": ["By their coarse meshes of k-points, the list's energies can be several meV off.", "The lowest orders that were compared lie within 1 meV per magnetic atom of each other, so in this method the crystal would order only below about 10 K, if at all, unless other pairs of spins couple more strongly.", "Its volume ends 8% smaller than in the measured structure from which it began. The calculation leaves out thermal and zero-point expansion.", "The magnetic order is undecided, since the lowest states are too close to rank with confidence. One of them has opposed spins and no net moment, and the values are for another.", "No state is clearly lower than this one, of those found from nine collinear starts. The list's distances and energies, per Cu, are from rougher runs with fewer k-points, on the structure relaxed from parallel spins. With the full k-points, and relaxed only where that promised a gain, the best other state lies 0.1 meV per Cu lower. That is so slight that parallel spins are shown by convention. The gap depends on the order: in r²SCAN+rVV10 and on the same k-points, another state, with opposed spins and no net moment, has a gap that is 0.08 eV wider. The list leaves out further states, from −0.1 up."]}}